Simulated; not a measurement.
{"formula": "Cs2AuF", "space_group": "Pnma", "property": "orbital make-up of the electronic states", "method": {"name": "r²SCAN+rVV10, with Löwdin's projections of the states", "program": "our DFT code", "known_error": "In our tests on 61 crystals, our DFT code and VASP agreed within 0.05 eV on a centre and 1 point on a share nine times in ten, but another choice of orbitals often changes a share by 10 to 60% of itself, and typically moves a centre by 0.1 eV, or by 0.3 for an early metal's d and 0.7 for a metal's p."}, "notes": ["Our DFT code projects the states on free atoms' orbitals, made orthogonal by Löwdin's method, and our own script averages over energy, so counts and shares are approximate.", "A shell's centre is the mean energy of the middle 80% of its filled states, over all its element's atoms, and its marks are the means around their 10% and 90% points. Its count includes its share of the bonds, so a formally empty shell has one too.", "What a shell has below the lowest energy that is counted, as in the 2s bands of N, O and F, is left out, so its count can be short.", "Energies are from the valence-band top, and states are counted down to −12 eV, or −17 for Cs 5p. A shell may have gaps between its marks, so its centre is a mean and needn't be a level. Weight in a distant band can pull a mark far out, and the centre too.", "The shares of the highest filled and the lowest empty state are means over any states that are degenerate with them. Those within 0.3 eV can differ, since a flatter band nearby can outweigh that state.", "The empty d shell of Cs isn't projected on, so the other atoms' shares take in part of that weight.", "These states are calculated without spin–orbit coupling, which would split Au 5d and Cs 5p.", "The remaining notes are on the crystal's structure and ground state.", "In our tests on compounds of Rh, Ir, Pd, Pt or Au with oxygen or a halogen, the gap in r²SCAN+rVV10 was typically 30 to 50% narrower than HSE06's, which may itself be too wide."], "caution": "Some of these results are doubtful; see the notes after them.", "structure": {"cell": {"a": 8.137, "b": 5.509, "c": 12.213}, "sites": [["Cs", "4c", 0.0841, 0.25, 0.1912], ["Cs", "4c", 0.1495, 0.25, 0.5542], ["Au", "4c", 0.1862, 0.25, 0.8649], ["F", "4c", 0.4146, 0.25, 0.1143]], "relaxed_in": "r²SCAN+rVV10", "starting_structure": "a calculated one from the Alexandria database"}, "values": {"filled_shells": {"Cs 5p": {"electrons_per_atom": 5.9, "centre_eV": -7.29, "lower_mark_eV": -7.8, "upper_mark_eV": -6.5}, "Au 5d": {"electrons_per_atom": 10.0, "centre_eV": -1.1, "lower_mark_eV": -1.2, "upper_mark_eV": -1.0}, "F 2p": {"electrons_per_atom": 5.8, "centre_eV": -2.22, "lower_mark_eV": -3.2, "upper_mark_eV": -1.9}}, "shares_within_0.3_eV_of_the_valence_band_top_percent": {"Au 5d": 2, "F 2p": 2, "the rest": 96}, "shares_within_0.3_eV_of_the_conduction_band_bottom_percent": {"F 2p": 1, "the rest": 99}, "shares_of_the_highest_filled_state_percent": {"F 2p": 2, "the rest": 97}, "shares_of_the_lowest_empty_state_percent": {"F 2p": 1, "the rest": 99}}, "ground_state": {"method": "r²SCAN+rVV10", "program": "our DFT code", "energy_above_hull_meV_per_atom": 61, "magnetic_order": "none"}, "notes_on_the_results": {"notes": ["The highest energy at which Cs 5p holds most of the states is −6.59 eV, and the next band begins 4.00 eV above that.", "The rest of the states lies in shells that aren't named, such as most elements' outer s, or in no orbital, as between the atoms. At the valence-band top and conduction-band bottom it is so large that the named shells are a poor description. Most metals' empty p shells aren't projected on, so their neighbours' counts and shares take in part of that weight.", "The remaining notes are on the crystal's structure and ground state.", "The crystal's relaxation moved far from the starting structure."]}, "run_times": {"this_property": ["Our DFT code, r²SCAN+rVV10 single point with density of states (16 atoms, 45 k-points, 350-point k-mesh for the density of states): 20 s on 16 vCPUs (AMD EPYC)."]}}